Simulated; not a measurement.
{"formula": "PtCu2Au8", "space_group": "C2/m", "property": "Mössbauer parameters", "of": {"nucleus": "197Au"}, "method": {"name": "r²SCAN", "program": "dft", "known_error": "Those of linear gold(I) were 11 to 38% too small, and those of square-planar gold(III) up to 1.9 mm/s off, most of all where the measured one is near zero."}, "notes": ["Spin–orbit coupling is left out, which can move the gradients at and beside Pt and Au. In our tests it moved some heavy elements' by next to nothing, and Bi's in Bi₂Se₃ by over half.", "Where the asymmetry is near 1, the signs and Vzz's axis say little."], "caution": "Some of these results are doubtful; see the notes after them.", "structure": {"cell": {"a": 14.342, "b": 4.077, "c": 6.416, "beta": 107.38}, "sites": [["Pt", "2a", 0, 0, 0], ["Cu", "4i", 0.2738, 0, 0.36], ["Au", "4i", 0.1007, 0, 0.4605], ["Au", "4i", 0.1816, 0, 0.9158], ["Au", "4i", 0.3551, 0, 0.7967], ["Au", "4i", 0.454, 0, 0.2705]], "relaxed_in": "r²SCAN", "starting_structure": "a calculated one from the Alexandria database"}, "values": {"sites": {"Au1": {"isomer_shift_mm_per_s": null, "quadrupole_splitting_mm_per_s": 0.86, "Vzz_1e21_V_per_m2": 7.11, "asymmetry": 0.94, "Vzz_axis": "along a"}, "Au2": {"isomer_shift_mm_per_s": null, "quadrupole_splitting_mm_per_s": -0.44, "Vzz_1e21_V_per_m2": -4.08, "asymmetry": 0.31, "Vzz_axis": "along a (towards a neighbouring Pt)"}, "Au3": {"isomer_shift_mm_per_s": null, "quadrupole_splitting_mm_per_s": 0.43, "Vzz_1e21_V_per_m2": 3.9, "asymmetry": 0.51, "Vzz_axis": "towards a neighbouring Au"}, "Au4": {"isomer_shift_mm_per_s": null, "quadrupole_splitting_mm_per_s": 0.43, "Vzz_1e21_V_per_m2": 3.79, "asymmetry": 0.7, "Vzz_axis": "at 33° to its shortest bond (to Cu)"}}}, "ground_state": {"method": "r²SCAN", "program": "dft", "energy_above_hull_meV_per_atom": 40, "magnetic_order": "none"}, "notes_on_the_results": {"notes": ["The parameters are for atoms at rest. Velocities are for the γ ray of 77.3 keV. The splitting has the sign of eQVzz, for the ground level's tabulated quadrupole moment Q of +547 mb (Stone, IAEA, INDC(NDS)-0833, 2021). A site's number counts its element's sites in the structure's order.", "At Au1 the isomer shift comes out as +0.02 mm/s.", "At Au2 the isomer shift comes out as +0.05 mm/s.", "At Au3 the isomer shift comes out as +0.03 mm/s.", "At Au3, a coarser mesh of k-points changes the quadrupole splitting by 0.03 mm/s.", "At Au4 the isomer shift comes out as −0.51 mm/s.", "By Löwdin's projections in the DFT code, Au1's d orbitals hold 9.76 electrons, and dxy + dx²−y² − (dxz + dyz)/2 − dz² is −0.02, with z along the axis of Vzz; Au2's d orbitals hold 9.75 electrons, and dxy + dx²−y² − (dxz + dyz)/2 − dz² is +0.01, with z along the axis of Vzz; Au3's d orbitals hold 9.76 electrons, and dxy + dx²−y² − (dxz + dyz)/2 − dz² is 0.00, with z along the axis of Vzz. These counts move charge from anions to cations, so they compare only between sites with like neighbours, and to about 0.03 electron. A positive imbalance makes Vzz more positive, but uneven p orbitals, which aren't counted, often outweigh it.", "The isomer shift is against a source in Pt, from the density at the nucleus by a straight line that is fitted to the measured shifts of 12 sites. It misses those by nearly a fifth of their range, so the shift isn't given as a value."]}, "run_times": {"this_property": ["r²SCAN single point with electric field gradients (11 atoms, 1,152 k-points): 54 s on 16 vCPUs (Intel Xeon).", "r²SCAN single point with electric field gradients on a coarser k-mesh as a check (11 atoms, 540 k-points): 98 s on 4 vCPUs (Intel Xeon).", "r²SCAN single point (11 atoms, 540 k-points): 14 s on 16 vCPUs (AMD EPYC).", "Together these used 25 vCPU-minutes."]}}